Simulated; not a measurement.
{"step": "CH3CHCH2* → CH3CHCH* + H*", "face": "C49-TiSi₂(021)", "about": "Part of a network of reactions for the thermal atomic layer deposition of TiSi2 on itself. The slab was cut from the crystal at rev-vdW-DF2's lattice (a = 3.537, b = 13.585, c = 3.572 Å), and is 8.6 Å thick, with its lowest 56% of atoms held and Si outermost. In rev-vdW-DF2 it had the lowest surface energy, by only 0.1%, of 34 endings of 9 low-index faces that aren't polar, each in its smallest cell, at chemical potentials midway between those of the film's equilibria with its two neighbouring solids. In rev-vdW-DF2's tests of this slab with Cl, CO and an adatom, a finer k-mesh than the energies' moved an energy of adsorption by up to 0.010 eV (0.7%), a wider cell (where the site was the same) by 0.01 eV (0.8%), and more held layers by 0.04 eV (3.3%), where the percentages are of those energies' mean size. By rev-vdW-DF2's static energies this ending would take up more Si even at the film's Si-poor limit, so a lone fragment here binds to a face that would probably be partly covered. The solid TiSi2 of a cycle's reactions is the usual form, against which this one's static energy is -0.015 eV an atom in rev-vdW-DF2. The film is taken to be this form of the crystal, though it may grow in another, or be amorphous.", "method": "Plane-wave PAW DFT in our DFT code. rev-vdW-DF2 made the structures and vibrations, from starts that learned potentials proposed, and r²SCAN+rVV10, optB88-vdW and RPBE are single points on those structures. optB88-vdW is close kin to rev-vdW-DF2, so their agreement shows little, and RPBE has no dispersion, so it binds large fragments too weakly. A star marks what is adsorbed. Each fragment is alone in its cell on a clean face, where a film that grows is crowded and rough. Energies are electronic, with no zero-point energy unless they say so. The slab is Ti30Si60, with its lowest 50 atoms held, in a cell of 1.36 nm² by 25 Å, with a dipole correction. Its k-mesh is 2×2 shifted for structures and 3×3 for energies, which are extrapolated from a Gaussian smearing of 0.2 eV. Each energy had a search for lower electronic states. rev-vdW-DF2's also tested for a magnet, and the other methods have spin only where it found one. Wavenumbers are with the slab held still, so by the reduced mass the stretch of a bond to one of its atoms is too low, by up to about half where that atom is much the lighter. Reactants and products are each at their lowest found, and apart, from runs that aren't among those timed here. Free molecules and solids were relaxed in rev-vdW-DF2 too, in cells and meshes of their own, and each method has one cutoff for them and the slab. Atoms count as bonded within 1.22 times the sum of their covalent radii plus 0.1 Å, and hollows of different stacking aren't told apart.", "search": "The learned potential PET-MAD began 18 scans and 40 guesses with the bonds half made, and refined the lowest, which it also tried at 24 other places. Another learned potential climbed from 32 copies of the lowest tops. DFT tried 4 of the lowest paths, and a lower one may exist. Moves between sites and conformers are taken to be faster than the step. One calculator jumped between all these structures, which is the likely cause of any warning on its trajectory's energy.", "known_errors": ["Against 15 barriers of small molecules on Ru, Rh, Ir and NiAl, derived from measurements (three are those of functionals that match molecular beams, one of them RPBE), the mean absolute error was 0.41 eV (46% of the mean size) in rev-vdW-DF2, 0.50 (55%) in r²SCAN+rVV10, 0.35 (39%) in optB88-vdW and 0.16 (18%) in RPBE. On average rev-vdW-DF2 put the 7 from the gas 0.56 eV (77%) too low, the 5 splittings on the surface 0.29 eV (31%) too low and the 3 recombinations 0.28 eV (22%) too high. In rev-vdW-DF2, 29 differences between them of over 0.2 eV (0.87 on average) were 58% off, and 86% had the right sign. So rev-vdW-DF2 missed our pass mark (0.2 eV and 25%, with differences under 50% off and 85% right in sign). RPBE met it. Trends between faces are barely tested. No measured case had a halogen, a precursor or a large ligand, or was on Mo or a silicide.", "A random 162 steps were searched again on PET-MAD alone, about three times as hard and from another seed. In rev-vdW-DF2 its top was over 0.1 eV lower (about 14% of a typical barrier) in 24, and that much higher in 11. Only 10 of the lower ones were converged saddles that lead to the products, and those were at most 0.5 eV lower.", "As a test of the program alone, VASP made r²SCAN+rVV10 single points on the same structures for 1099 steps of smaller fragments without spin. Its barriers differed from our DFT code's by a mean 0.004 eV (0.6% of their mean size), and by at most 0.03."], "outcome": "The top is a saddle that was converged on DFT's forces, with a negative curvature along its mode. DFT relaxations from its two sides gave the structures before and after it. Those could stop at 0.05 eV/Å, so either may be a shelf and no true minimum.", "top_above_the_reactants_eV": {"rev-vdW-DF2": 0.85, "r²SCAN+rVV10": 0.94, "optB88-vdW": 0.9, "RPBE": 1.02, "range": "0.17 eV, 18% of their mean size (0.09 eV without RPBE)"}, "top_above_the_free_molecule_eV": {"rev-vdW-DF2": -0.27, "r²SCAN+rVV10": -0.38, "optB88-vdW": -0.19, "RPBE": 0.73, "range": "1.11 eV, 283% of their mean size (0.19 eV without RPBE)", "signs": "differ, but only by RPBE's"}, "reaction_energy_eV": {"rev-vdW-DF2": -0.19, "r²SCAN+rVV10": -0.19, "optB88-vdW": -0.2, "RPBE": -0.12, "range": "0.08 eV, 46% of their mean size (0.01 eV without RPBE)", "signs": "agree"}, "rates": {"about": "By transition-state theory, at kT/h over the highest in free energy of the top and the two sides, with no tunnelling, diffusion or count of equivalent paths. Where two fragments meet, a constant is per site, and is to be multiplied by both coverages. The adsorbate's atoms vibrate harmonically on a rigid slab, with imaginary modes and those under 50 cm⁻¹ raised to that, which understates the entropy of what is loosely bound.", "°C": [200, 300, 400], "forward": {"rev-vdW-DF2_zero_point_change_to_the_top_eV": -0.18, "rev-vdW-DF2_prefactor_over_the_top_at_300_°C_per_s": "2.8e+12", "log10_rate_constant_per_s": {"rev-vdW-DF2": [5.2, 6.5, 7.5], "r²SCAN+rVV10": [4.2, 5.7, 6.8], "optB88-vdW": [4.7, 6.1, 7.1], "RPBE": [3.4, 5.0, 6.1], "range": [1.8, 1.5, 1.4], "range_without_RPBE": [1.0, 0.8, 0.7]}}, "backward": {"rev-vdW-DF2_zero_point_change_to_the_top_eV": -0.07, "rev-vdW-DF2_prefactor_over_the_top_at_300_°C_per_s": "1.7e+12", "log10_rate_constant_per_s": {"rev-vdW-DF2": [1.9, 3.7, 5.0], "r²SCAN+rVV10": [1.0, 2.9, 4.3], "optB88-vdW": [1.3, 3.2, 4.5], "RPBE": [0.8, 2.8, 4.2], "range": [1.1, 0.9, 0.8], "range_without_RPBE": [0.9, 0.8, 0.7]}}, "from_the_gas": {"about": "Of an ideal gas that is trapped at every collision, and then either leaves or takes this step, on 15 sites a nm².", "collisions_per_site_and_s_at_10_Pa": [12000.0, 11000.0, 10000.0], "log10_chance_per_collision": {"rev-vdW-DF2": [-1.1, -1.7, -2.2], "r²SCAN+rVV10": [-0.3, -0.9, -1.4], "optB88-vdW": [-2.0, -2.5, -2.8], "RPBE": [-11.8, -10.6, -9.7], "range": [11.5, 9.7, 8.3], "range_without_RPBE": [1.7, 1.6, 1.4]}}}, "in_rev-vdW-DF2": {"apart": {"CH3CHCH2*": "C to 1 Si (×2)", "CH3CHCH*": "C to 1 Si and 1 Ti", "H*": "H to 1 Si"}, "along_the_path": {"before": {"eV_against_the_top_on_the_structures_mesh": -0.83, "parting_C1–H3_Å": 1.11, "bonded": "C to 1 Si (×2)"}, "top": {"eV_against_the_top_on_the_structures_mesh": 0.0, "parting_C1–H3_Å": 1.79, "bonded": "C to 1 Si and 1 Ti; H to 1 Si and 1 Ti; C to 1 Si"}, "after": {"eV_against_the_top_on_the_structures_mesh": -0.01, "parting_C1–H3_Å": 1.99, "bonded": "C to 1 Si and 1 Ti; H to 1 Si and 1 Ti; C to 1 Si"}}, "at_the_top": {"bonds_to_the_slab_Å": {"C1–Si(s)": [1.88], "C1–Ti(s)": [2.44], "H3–Si(s)": [1.71], "H3–Ti(s)": [1.86], "C4–Si(s)": [1.99]}, "own_bonds_Å": {"C1–H2": 1.1, "C1–C4": 1.55, "C4–H5": 1.14, "C4–C6": 1.54, "C6–H7": 1.1, "C6–H8": 1.1, "C6–H9": 1.1}, "bader_charge_e": -1.9, "bader_charges_e": {"C1": -0.94, "H2": 0.03, "H3": -0.42, "C4": -0.55, "H5": -0.06, "C6": 0.03, "H7": 0.01, "H8": 0.0, "H9": 0.01}, "work_function_eV": {"clean": 4.95, "with_it": 4.54}, "d_band_centre_of_the_bonded_atoms_when_clean_eV": 1.01, "largest_move_of_a_slab_atom_Å": 0.26, "wavenumbers_cm-1": "59i 87 164 244 256 345 458 474 644 679 833 863 953 994 1038 1087 1162 1252 1346 1353 1431 1439 2545 2923 2958 2987 3000", "structure_Å": "C1 0.00 0.00 0.81; H2 0.53 -0.20 1.75; H3 0.99 1.46 0.50; C4 -1.25 0.90 1.03; H5 -0.91 1.98 1.04; C6 -1.91 0.68 2.40; H7 -2.74 1.38 2.55; H8 -1.18 0.83 3.21; H9 -2.29 -0.35 2.48; Ti(s) 1.57 0.51 -0.99; Si(s) -0.24 -1.47 -0.34; Si(s) 1.57 3.00 0.04; Si(s) -2.61 0.68 -0.40"}}, "notes": ["No barrier was sought between the gas and its adsorbed state."], "run_times": ["a search for a fragment's poses with the learned potential PET-MAD (99 atoms): 1,427 s on 16 vCPUs (Intel Xeon).", "a search for a step's saddles with the learned potential PET-MAD (99 atoms): 1,215 s on 16 vCPUs (AMD EPYC).", "rev-vdW-DF2 search for a saddle and its ends in our DFT code, with the learned potential PET-MAD choosing the steps, 2 runs (99 atoms): 447 to 677 s each on 16 vCPUs (AMD EPYC, Intel Xeon).", "rev-vdW-DF2 relaxation of a slab in our DFT code (90 atoms): 52 s on 16 vCPUs (Intel Xeon).", "rev-vdW-DF2 single point on a slab in our DFT code, with a search for lower electronic states, 3 runs (90 to 99 atoms): 31 to 283 s each on 16 vCPUs (AMD EPYC, Intel Xeon).", "r²SCAN+rVV10 single point on a slab in our DFT code, with a search for lower electronic states, 2 runs (90 to 99 atoms): 119 to 654 s each on 16 vCPUs (AMD EPYC, Intel Xeon).", "optB88-vdW single point on a slab in our DFT code, with a search for lower electronic states, 2 runs (90 to 99 atoms): 33 to 53 s each on 16 vCPUs (AMD EPYC).", "RPBE single point on a slab in our DFT code, with a search for lower electronic states, 2 runs (90 to 99 atoms): 40 to 44 s each on 16 vCPUs (AMD EPYC).", "searches for saddles and their ends with a learned potential, and not DFT (99 atoms): 22 s on one shared H100.", "rev-vdW-DF2 force constants of an adsorbate by finite differences in our DFT code, 2 runs (99 atoms): 760 to 921 s each on 16 vCPUs (Intel Xeon)."]}